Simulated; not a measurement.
{"formula": "Y2RhPd", "space_group": "Pmc2_1", "property": "plasma frequency and Fermi velocity", "method": {"name": "r²SCAN", "program": "The DFT code and BoltzTraP2 26.3.1", "known_error": "In our tests on 28 metals, its plasma frequencies missed the measured ones by 13% in the median and were mostly too high, most of all in the magnets Fe and FeSn, at 1.7 and 2.6 times the measured."}, "notes": ["BoltzTraP2 interpolated the bands from 520 irreducible k-points. The sums over the Fermi surface are at 300 K, without spin–orbit coupling. The plasma frequency is Drude's, unscreened. All electrons are taken to have one mean free path λ, which isn't calculated. Correlations that make electrons heavier are left out."], "caution": "The crystal's structure or ground state is in some doubt; see the notes after the results.", "structure": {"cell": {"a": 4.401, "b": 5.593, "c": 7.033}, "sites": [["Y", "2a", 0, 0.1141, 0], ["Y", "2b", 0.5, 0.3942, 0.3616], ["Rh", "2a", 0, 0.4124, 0.6355], ["Pd", "2b", 0.5, 0.1012, 0.7192]], "relaxed_in": "r²SCAN", "starting_structure": "a calculated one from the Open Quantum Materials Database"}, "values": {"plasma_frequency_eV": 3.42, "rms_fermi_velocity_1e5_m_per_s": 4.03, "resistivity_times_mean_free_path_1e-16_ohm_m2": 18.7, "lowest_plasma_frequency_eV": 3.15, "highest_plasma_frequency_eV": 3.69, "resistivity_times_mean_free_path_along_best_axis_1e-16_ohm_m2": 16.2, "resistivity_times_mean_free_path_along_worst_axis_1e-16_ohm_m2": 22.1}, "ground_state": {"method": "r²SCAN", "program": "dft", "energy_above_hull_meV_per_atom": 20, "magnetic_order": "none"}, "notes_on_the_results": {"notes": ["The plasma frequency is 3.69 eV along a, 3.40 along c and 3.15 along b, with a root mean square of 3.42. On their own k-mesh, these sums have 0.60 states per eV and atom at the Fermi level.", "The resistivity times λ is 16.2 × 10⁻¹⁶ Ω m² along a, 18.8 along c and 22.1 along b, with a harmonic mean of 18.7.", "The remaining notes are on the crystal's structure and ground state.", "Another structure of this formula, one from Alexandria in space group P4/mmm, lies 6 meV per atom below the crystal."]}, "run_times": {"this_property": ["r²SCAN single point with band energies (8 atoms, 240 k-points, bands at 84 k-points): 50 s on 4 vCPUs (Intel Xeon).", "r²SCAN single point with band energies, 4 runs (8 atoms, 240 k-points): from 11 s (bands at 210 k-points) to 43 s (bands at 320 k-points) on 16 vCPUs (Intel Xeon), summing to 1.7 min.", "BoltzTraP2, band interpolation and Boltzmann transport, 3 runs (8 atoms, 5 bands): from 2 s (210 irreducible k-points) to 4 s (520 irreducible k-points) on 4 vCPUs (AMD EPYC), summing to 9 s.", "Together these used 31 vCPU-minutes."]}}